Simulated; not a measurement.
{"formula": "SmMgPd", "space_group": "P-62m", "property": "surface energy and work function", "of": {"face": "(0 0 0 1)", "terminations": ["Sm3Pd, with Mg3Pd2 at 2.01 Å beneath it as cut", "Mg3Pd2, with Sm3Pd at 2.01 Å beneath it as cut"]}, "method": {"name": "r²SCAN on a slab", "program": "our DFT code", "known_error": "In our r²SCAN tests, work functions were 0.2 eV too low on average and up to 0.7 (37 faces of 16 crystals), and five elements' mean surface energies within 21% of measurement; compounds' are untested."}, "notes": ["The surface stress is rough: in our test on one face of a metal, it went from 0.8 to 1.9 N/m with the mesh and the thickness.", "The cut breaks 18.0 Sm–Mg (3.30 to 3.40 Å), 12.0 Sm–Pd (3.04 Å) and 6.0 Mg–Pd (2.71 Å) bonds per nm², for the two new faces together.", "The slab's two sides differ, so its energy and stress are their means, and any pair of numbers is in the order of the terminations.", "The slab is bare and stoichiometric. A learned potential (PET-OMat) chose its cut and starting positions, from which r²SCAN relaxed it, with its middle held. A reconstruction may have been missed, and no other thickness was tried.", "The remaining notes are on the crystal's structure and ground state.", "Sm is calculated as trivalent, with its 4f electrons held in the core, so their moment and levels are left out. Its PAW file is pslibrary's, regenerated with an added f projector that was set by agreement with VASP."], "structure": {"cell": {"a": 7.595, "c": 4.025}, "sites": [["Sm", "3f", 0.4153, 0, 0], ["Mg", "3g", 0.7604, 0, 0.5], ["Pd", "1a", 0, 0, 0], ["Pd", "2d", "1/3", "2/3", 0.5]], "relaxed_in": "r²SCAN", "starting_structure": "a calculated one from the Materials Project", "slab": {"atoms": 27, "thickness_A": 12.1, "surface_cell": {"a": 7.6, "b": 7.6, "gamma": 120.0}}}, "values": {"mean_surface_energy_J_per_m2": 1.09, "work_function_eV": [3.05, 3.49], "mean_tensile_surface_stress_averaged_over_directions_N_per_m": 1.1, "outer_atoms_move_out_from_slab_middle_A": [{"Sm": -0.13, "Pd": -0.06}, {"Mg": 0.09, "Pd": -0.26}]}, "ground_state": {"method": "r²SCAN", "program": "our DFT code", "energy_above_hull_meV_per_atom": 0, "magnetic_order_without_4f_moments": "none"}, "run_times": {"this_property": ["The learned potential PET-OMat, first guess at the structure, which DFT may not use (9 atoms): 9 s on 4 vCPUs (Intel Xeon).", "The learned potential PET-OMat, screening and relaxations of candidate slabs, 3 runs (at most 112 atoms): from 24 s (1 face) to 3.0 min (10 faces) on 16 vCPUs (AMD EPYC), summing to 4.0 min.", "Our DFT code, r²SCAN relaxation in a fixed cell, 4 runs (cell with vacuum, 4 steps): from 28 s (18 atoms, 45 k-points) to 3.1 min (54 atoms, 18 k-points) on 16 vCPUs (AMD EPYC), summing to 4.6 min.", "Our DFT code, r²SCAN single point, 5 runs: from 35 s (18 atoms, 112 k-points, cell with vacuum) to 3.4 min (54 atoms, 42 k-points, cell with vacuum) on 16 vCPUs (AMD EPYC), summing to 6.8 min.", "Our DFT code, r²SCAN single point, 3 runs (9 atoms): from 43 s (1,088 k-points) to 2.4 min (1,260 k-points) on 4 vCPUs (AMD EPYC), summing to 5.4 min.", "Together these used 4.5 vCPU-hours.", "These runs were for 4 cuts of its faces together."]}}